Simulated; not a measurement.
{"formula": "Sc4Ni3Ru", "space_group": "P4/mmm", "property": "relaxed structure and formation energy", "method": {"name": "r²SCAN", "program": "dft", "known_error": "On alloys and other crystals with few anions or none in our tests, it missed measured formation enthalpies by 0.05 eV per atom and volumes by 1.5% on average. Its competing phases and elements may have used one too. Put on one zero, their energies agreed within 0.13 meV per atom in nine of ten, but about one magnetic run in fifty ended in another state."}, "notes": ["A learned potential took the relaxation's first steps, and DFT finished it. No distortion of lower symmetry was looked for, except any that an order of spins or orbitals brings, so the crystal may be unstable against one.", "The hull is built from a list of measured and predicted phases of these elements, in the same method. Most of those were relaxed by a learned potential and then loosely by DFT, which in a few left the potential's cell as it was.", "In our tests the cohesive energies of 22 transition metals missed by 0.4 eV per atom on average, and a compound carries its elements' errors in proportion.", "The states at the Fermi level are averaged over about 0.1 eV.", "A label such as Sc1 counts that element's sites, in the structure's order.", "Our list of phases has no other structure of this formula, so none was compared."], "structure": {"cell": {"a": 3.178, "c": 12.494}, "sites": [["Sc", "2g", 0, 0, 0.1241], ["Sc", "2g", 0, 0, 0.3753], ["Ni", "1c", 0.5, 0.5, 0], ["Ni", "2h", 0.5, 0.5, 0.2463], ["Ru", "1d", 0.5, 0.5, 0.5]], "relaxed_in": "r²SCAN", "before_relaxation": {"source": "a calculated one from the Alexandria database", "space_group": "P4/mmm", "cell": {"a": 3.174, "c": 12.786}, "sites": [["Sc", "2g", 0, 0, 0.1245], ["Sc", "2g", 0, 0, 0.3761], ["Ni", "1c", 0.5, 0.5, 0], ["Ni", "2h", 0.5, 0.5, 0.2474], ["Ru", "1d", 0.5, 0.5, 0.5]]}}, "values": {"formation_energy_eV_per_atom": -0.519, "energy_above_hull_meV_per_atom": 6, "cohesive_energy_eV_per_atom": 5.07, "band_gap_eV": 0.0, "states_at_fermi_level_per_eV_per_atom": 0.6, "unenhanced_sommerfeld_coefficient_mJ_per_K2_per_mol_of_atoms": 1.42, "density_g_per_cm3": 6.01, "volume_Å3_per_atom": 15.78, "magnetic_order": "none", "dimensions_of_bonding": 3, "is_polar": false, "nearest_neighbours_Å": {"Sc–Ni": 2.72, "Sc–Ru": 2.73}, "neighbours": {"Sc1": "8 Ni (4 at 2.72 and 4 at 2.73 Å) and 6 Sc (1 at 3.10, 1 at 3.14 and 4 at 3.18 Å)", "Sc2": "4 Ru at 2.73 Å, 4 Ni at 2.77 Å and 6 Sc (1 at 3.12, 1 at 3.14 and 4 at 3.18 Å)", "Ni1": "8 Sc at 2.73 Å and 6 Ni (2 at 3.08 and 4 at 3.18 Å)", "Ni2": "8 Sc (4 at 2.72 and 4 at 2.77 Å), 5 Ni (1 at 3.08 and 4 at 3.18 Å) and 1 Ru at 3.17 Å", "Ru": "8 Sc at 2.73 Å, 2 Ni at 3.17 Å and 4 Ru at 3.18 Å"}, "lowest_mixture_of_other_formulas": [{"formula": "ScNi", "space_group": "Pm-3m", "share_of_atoms": 0.5, "formation_energy_eV_per_atom": -0.466, "structure_is_from": "the Materials Project"}, {"formula": "Sc2NiRu", "space_group": "P4/mmm", "share_of_atoms": 0.5, "formation_energy_eV_per_atom": -0.584, "structure_is_from": "OQMD"}], "energy_above_that_mixture_meV_per_atom": 6}, "notes_on_the_results": {"notes": ["The formation energy is relative to hcp Sc (ferromagnetic in r²SCAN, unlike the real metal; the moments lower it by about 40 meV per atom), ferromagnetic fcc Ni and hcp Ru.", "The relaxed crystal is itself among the listed phases, one from Alexandria.", "No lower state came from starting with parallel or opposed spins. The first, coarse run had moments, which died in the relaxation."]}, "run_times": {"relaxation_and_ground_state": ["The learned potential PET-OMat, first guess at the structure, which DFT may not use (8 atoms): 7 s on 4 vCPUs (AMD EPYC).", "r²SCAN single point, 10 runs: from 5 s (8 atoms, 256 k-points, light settings) to 22 s (16 atoms, 128 k-points, spin-polarised, light settings) on 4 vCPUs (AMD EPYC), summing to 2.0 min.", "r²SCAN single point (16 atoms, 128 k-points, spin-polarised, light settings): 20 s on 16 vCPUs (Intel Xeon).", "r²SCAN relaxation, 2 runs (8 atoms, 5 steps): 22 s (676 k-points) and 40 s (288 k-points, spin-polarised) on 4 vCPUs (Intel Xeon 6975P-C).", "r²SCAN relaxation (8 atoms, 288 k-points, spin-polarised, 5 steps): 16 s on 16 vCPUs (AMD EPYC).", "r²SCAN single point with band energies (8 atoms, 392 k-points, bands at 198 k-points): 20 s on 4 vCPUs (Intel Xeon Platinum 8488C).", "Together these used 24 vCPU-minutes."]}}